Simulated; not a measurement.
{"compound": "W(C6H6)(CO)3", "formula": "C9H6O3W", "g_per_mol": 346.0, "ligands_with_charges_guessed_from_their_bond_lengths": {"C6H6": "c1ccccc1, bound by 6 C", "CO": "[C-]#[O+], bound by 1 C"}, "crystal": "The start is a measured structure (at 208 K, Oh et al., 1998, doi:10.1107/S0108270197009955; COD 2007227). As it's used here, it's in P2_1/m and is made of molecules, with 2 C9H6O3W in a primitive cell.", "method": "Plane-wave PAW DFT in VASP 6.6.1, at 520 eV, without spin–orbit coupling. rev-vdW-DF2 relaxed the crystal, with its cell and in its starting symmetry unless a mode at Γ proved clearly unstable, and the free molecule. r²SCAN-D4, r²SCAN+rVV10 and, in all but the dearest crystals, PBE0-D4 are single points on those structures. The compound is taken to stay this crystal and to evaporate whole: melting, other crystal forms, the loss of a ligand and decomposition weren't calculated, so a value doesn't show that it can be sublimed. Each molecule is in a cube that keeps it over 9 Å from its images, with a dipole correction. The crystal's k-mesh is 3×3×2 for its energies, in a primitive cell of 6.0×6.7×11.0 Å. PBE0's exact exchange is cut off at 7 Å in both phases. No larger or smaller molecule was tried in the vapour. Every method shares rev-vdW-DF2's harmonic vibrations. The crystal has no thermal expansion or disorder, which overstates the entropy of sublimation and the pressure. The gas is ideal, with one conformer and any mirror image. Above its melting point the real pressure is the liquid's, which is lower. The vibrations come from finite differences, of 0.007 Å in the gas and 0.015 Å in the crystal, in a cell of 152 atoms at one k-point, with Phonopy and no dipole–dipole correction. Imaginary modes count as real, and none as under 8 cm⁻¹. By our own approximation, each group that can turn has a weak further spring, so that its entropy tends to a free rotor's and doesn't grow without limit.", "known_errors": ["In a check against measurements, rev-vdW-DF2 met our marks for enthalpies and temperatures, but missed our mark for changes between like compounds. They're mostly halides, carbonyls, cyclopentadienyls and β-diketonates, with no amide or alkoxide. Some vibrations, single points and gases' shapes were redone after its first scores.", "On 69 measured crystals the enthalpy's mean error was 13% in rev-vdW-DF2, 13% in r²SCAN-D4, 19% in r²SCAN+rVV10 and 11% in PBE0-D4, with biases of +8%, +3%, +17% and +3%. Part of that is the measurements', as two of one compound differ by 13% on average, in the 39 that have several. In rev-vdW-DF2 the change between 92 like pairs was off by 14 kJ/mol (81% of its mean size), with the right sign in 40 of the 53 changes of 10 kJ/mol or more.", "On 29, the kelvins at which a measured pressure is reached were off by 8%, 12%, 8% and 12%, in that order of methods, and the pressures by a mean 1.0, 1.6, 1.0 and 1.7 powers of ten. For the 16 metal-organics, hypothetical packings included, log10 of the calculated pressure over the measured one averaged +1.2, +1.9, +0.1 and +2.4, and 9 M(acac)3's entropies of sublimation were 12 to 20% too high, which r²SCAN+rVV10's high enthalpies offset.", "Hypothetical packings were off by 24% in 25 enthalpies and 15% in 6 temperatures, in rev-vdW-DF2. The worst temperature, ZrBr4's, was off by -44%.", "A second DFT program, our DFT code, repeated 44 early crystals' static energies on the same structures. It differed by a mean 1.5% in r²SCAN+rVV10, but was always lower in rev-vdW-DF2: by 4 to 7% for compounds with carbon, and by up to 18% for halides.", "In small crystals, 680 eV (six tested) or finer grids (five) moved the static energies by 0.6% at most. Another 3 Å on the least vacuum and the mesh's least repeat (eleven) moved them by up to 0.3%, or 2% in SbI3. A larger cell for the vibrations moved six crystals' entropies by up to 1.6%, and their lowest optical modes by up to 7%, but in 39 whose first cell had forces of over 0.04 eV/Å it moved the entropy by up to 6%, and in 17 of those a low mode by 10 to 58%. ", "For a random 30 early molecules of over 35 atoms, a longer search of the gas's shapes, from another seed, gained at most 0.6 kJ/mol (0.3% of the static energy). "], "spin": {"net_unpaired_electrons": "0", "about": "No other spin of the crystal's own molecule was calculated."}, "sublimation": [{"change": "W(C6H6)(CO)3, crystal → W(C6H6)(CO)3, gas", "static_energy_kJ_per_mol": {"rev-vdW-DF2": 112.4, "r²SCAN-D4": 111.0, "r²SCAN+rVV10": 123.5, "PBE0-D4": 111.2, "range": "12.5 kJ/mol, 11% of their mean size"}, "enthalpy_at_298_K_kJ_per_mol": {"rev-vdW-DF2": 105.3, "r²SCAN-D4": 103.9, "r²SCAN+rVV10": 116.4, "PBE0-D4": 104.1, "range": "12.5 kJ/mol, 12% of their mean size"}, "entropy_at_298_K_and_1_bar_J_per_mol_K": 199, "zero_point_change_kJ_per_mol": -4.4}], "vapour_pressure_over_the_crystal": {"°C": [25, 100, 150, 200], "log10_Pa": {"r²SCAN-D4": [-2.8, 0.8, 2.5, 3.8], "r²SCAN+rVV10": [-5.0, -0.9, 1.0, 2.5], "PBE0-D4": [-2.9, 0.8, 2.5, 3.8]}, "K_at_which_it_is_133_Pa_(1_Torr)": {"rev-vdW-DF2": 416, "r²SCAN-D4": 411, "r²SCAN+rVV10": 461, "PBE0-D4": 411, "range": "50 K, 12% of their mean size"}}, "parts_of_the_first_static_energy_kJ_per_mol": {"parting_the_rigid_molecules_in_rev-vdW-DF2": 116.7, "their_relaxing_in_the_gas_in_rev-vdW-DF2": -4.3, "the_D4_term_of_r²SCAN-D4": 49.0, "the_D4_term_of_PBE0-D4": 88.1}, "in_rev-vdW-DF2": {"mean_bonds_Å": {"measured": {"W–C": 2.227}, "relaxed_crystal": {"W–C": 2.243}, "gas": {"W–C": 2.227}}, "crystal": {"density_g_per_cm3": 2.64, "short_contacts_between_molecules_Å": {"O···H": 2.46, "C···H": 2.75, "O···C": 3.08, "W···C": 4.4}, "lowest_optical_modes_at_Γ_cm-1": "23 36 42 50 51 68 73 74 78 87 90 94", "space_group": "P2_1/m", "hall_symbol": "-P 2yb", "cell_Å_and_degrees": [6.01, 10.982, 6.707, 90.0, 100.419, 90.0], "fractional_sites": "W 0.8330 0.7500 0.5240; O 0.2142 0.7500 0.9104; O 0.5639 0.5567 0.7307; C 0.0649 0.7500 0.7701; C 0.6660 0.6293 0.6538; C 0.1038 0.6849 0.3292; C 0.9025 0.6205 0.2562; C 0.6988 0.6858 0.1818; H 0.2598 0.6358 0.3870; H 0.9011 0.5210 0.2584; H 0.5433 0.6362 0.1253"}, "gas": {"W(C6H6)(CO)3": {"search": "The learned potential OrbMol-v2 relaxed 32 shaken starts, with any groups turned, and no other isomer tried. DFT relaxed the shape that it has in the crystal's start, and the potential's lowest. They ended within 0.3 kJ/mol. One ring was then turned halfway to its next atom and it was relaxed again, which gained under 0.3 kJ/mol, if anything.", "ligand_atoms_at_bonding_distance": "W has 9 C", "dipole_D": 6.47, "symmetry_within_0.3_Å": {"symmetry_number": 3}, "lowest_modes_cm-1": "5 76 76 83 89 89 275 316 316 402 409 409", "structure_Å": "W 0.006 0.000 0.040; O 0.956 2.437 1.786; O 2.047 -1.810 1.605; O -2.134 -0.645 2.252; C 0.601 1.512 1.161; C 1.279 -1.124 1.048; C -1.317 -0.400 1.450; C -0.658 -1.372 -1.777; C 0.705 -1.002 -1.952; C -1.631 -0.351 -1.590; C 1.085 0.366 -2.040; C -1.273 1.023 -1.675; C 0.095 1.370 -1.850; H -0.942 -2.421 -1.724; H 1.466 -1.778 -2.039; H -2.668 -0.626 -1.399; H 2.128 0.640 -2.187; H -2.026 1.798 -1.543; H 0.387 2.421 -1.860"}}}, "doubts": ["Some of these results are doubtful; see the notes after them."], "notes_on_the_results": {"doubts": ["Free W(C6H6)(CO)3 has 1 mode under 15 cm⁻¹ in size. Unless it's only a group's turning, such a mode swings too far in the harmonic model, and each may overstate the pressure two to four times."]}, "run_times": ["r²SCAN single point on a molecule, to choose its spin, in VASP (19 atoms): 59 s on 16 vCPUs (AMD EPYC).", "rev-vdW-DF2 relaxation of a crystal and its cell in VASP (38 atoms): 459 s on 16 vCPUs (AMD EPYC).", "rev-vdW-DF2 force constants of a crystal by finite differences in VASP (152 atoms): 5,851 s on 16 vCPUs (AMD EPYC).", "phonons and free energies from the force constants, in Phonopy (38 atoms): 2 s on 4 vCPUs (AMD EPYC).", "single points on a crystal, up to r²SCAN+rVV10, in VASP (38 atoms): 190 s on 16 vCPUs (AMD EPYC).", "single points on a crystal, up to PBE0, in VASP (38 atoms): 2,519 s on 16 vCPUs (AMD EPYC).", "rev-vdW-DF2 single point on a molecule in its crystal's shape, in VASP (19 atoms): 80 s on 16 vCPUs (Intel Xeon).", "a search of a molecule's shapes, with the learned potential OrbMol-v2 (19 atoms): 74 s on 8 vCPUs (AMD EPYC).", "rev-vdW-DF2 relaxation of a molecule in VASP, 3 runs (19 atoms): 618 to 1,109 s each on 16 vCPUs (AMD EPYC).", "rev-vdW-DF2 force constants of a molecule by finite differences in VASP (19 atoms): 1,225 s on 16 vCPUs (AMD EPYC).", "single points on a molecule, up to r²SCAN+rVV10, in VASP (19 atoms): 332 s on 16 vCPUs (AMD EPYC).", "single points on a molecule, up to PBE0, in VASP (19 atoms): 189 s on 16 vCPUs (Intel Xeon)."]}